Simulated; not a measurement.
{"formula": "CaMnP2O7", "space_group": "P-1", "property": "lattice thermal conductivity", "of": {"temperature_K": 600}, "method": {"name": "the phonons' Boltzmann equation with three-phonon, four-phonon and isotope scattering but none by spins, and wave-like tunnelling between branches, on forces from r²SCAN+U", "program": "The DFT code, phono3py 4.13 and FourPhonon 1.3, with our own scripts for the force constants", "known_error": "In our test of r²SCAN near 300 K on 7 crystals with such strongly damped phonons, it was typically a factor of 1.4 from the measured value, and mostly too low. None of those was a metal or a magnet, or held hydrogen."}, "notes": ["The conductivity is a mean over directions, for the perfect lattice as it is at 0 K, whether or not that survives to this temperature.", "The force constants were fitted to the forces in 70 randomly displaced supercells, with Born charges found by perturbation theory with PBEsol+U, on the crystal as relaxed in that, with a U of 3.9 eV on Mn.", "The forces are those of the antiferromagnetic state that was calculated, at 0 K. Heat that the spins carry is left out, and so is their scattering of phonons. That scattering would lower the lattice's part, above all where the spins are disordered. In our test at 300 K, MnF₂, MnO and MnTe, and NiO and Fe₂O₃ with a U, came out at 0.7 to 1.4 times their measured conductivities, but Cr₂O₃ at 3.4 times.", "The strongest bonds set the cubic forces' share, which says little of a loosely held atom.", "The carriers' medians are weighted by the heat that each mode carries, and that of the free path needn't be the product of the other two. These medians follow whichever modes still carry the heat, so more scattering can raise them.", "Branches are counted from the lowest at each wavevector.", "The phonons' mesh has 343 wavevectors, and a listed mode's share of the heat is that of all its equivalent wavevectors together. The modes nearest Γ also stand for the longer waves that the mesh misses, so their shares, and those of the lowest frequencies, depend on the mesh. The four-phonon rates are sampled at random, so the lifetime and share of a mode that is scattered mostly that way can be far off.", "Tunnelling between branches is in the conductivity, and is left out of the shares of the heat and of the medians.", "An element's sites are numbered in the order in which the structure lists them.", "The heat capacity and the diffusivity too are the vibrations' alone.", "Wavevectors q are in the reciprocal axes of the conventional cell.", "The remaining notes are on the crystal's structure and ground state.", "In our tests on oxides of divalent Mn or Ni, the gap in r²SCAN with a U was mostly too narrow, by up to 1.8 eV.", "r²SCAN+U can choose the wrong magnetic order, or give one to a crystal that really has none."], "caution": "Some of these results are doubtful; see the notes after them.", "values": {"conductivity_W_per_m_K": 1.6, "conductivity_by_axis_W_per_m_K": {"a": 1.4, "b": 1.7, "c": 1.5}, "principal_conductivities_W_per_m_K": [1.3, 1.6, 1.7], "isotopically_pure_conductivity_W_per_m_K": 1.6, "conductivity_in_100_nm_grains_W_per_m_K": 1.5, "conductivity_by_axis_within_one_100_nm_grain_W_per_m_K": {"a": 1.3, "b": 1.6, "c": 1.5}, "frequency_below_which_heat_is_carried_in_100_nm_grains_cm-1": {"50%": 80, "90%": 559}, "percent_of_heat_by_the_lowest_three_branches_in_100_nm_grains": 55, "lattice_thermal_diffusivity_mm2_per_s": 0.51, "isochoric_heat_capacity_MJ_per_m3_K": 3.04, "heat_carriers": {"median_free_path_nm": 2.7, "median_speed_km_per_s": 2.8, "median_lifetime_ps": 0.91, "percent_of_heat_capacity_that_carries_half_the_heat": 1.1}, "frequency_below_which_heat_is_carried_cm-1": {"50%": 74, "90%": 549}, "percent_of_heat_by_frequency_cm-1": {"0 to 200": 79, "200 to 400": 9, "400 to 600": 4, "600 to 800": 0, "800 to 1000": 1, "1000 to 1200": 6, "over 1200": 1}, "percent_of_heat_by_branch": {"1": 21, "2": 22, "3": 16, "4": 2, "5": 3, "6": 3, "7 to 66": 34}, "modes_that_carry_the_most_heat": [{"branch": 1, "at": "q = (0, 0, 1/7)", "equivalent_wavevectors": 2, "frequency_cm-1": 24, "speed_km_per_s": 3.3, "lifetime_ps": 14, "percent_of_heat": 3.1}, {"branch": 1, "at": "q = (0, 1/7, 0)", "equivalent_wavevectors": 2, "frequency_cm-1": 24, "speed_km_per_s": 3.0, "lifetime_ps": 16, "percent_of_heat": 2.9}, {"branch": 3, "at": "q = (0, 1/7, 0)", "equivalent_wavevectors": 2, "frequency_cm-1": 56, "speed_km_per_s": 6.9, "lifetime_ps": 3.0, "percent_of_heat": 2.8}, {"branch": 2, "at": "q = (1/7, 1/7, 0)", "equivalent_wavevectors": 2, "frequency_cm-1": 35, "speed_km_per_s": 4.5, "lifetime_ps": 5.2, "percent_of_heat": 2.1}, {"branch": 3, "at": "q = (0, 0, 1/7)", "equivalent_wavevectors": 2, "frequency_cm-1": 50, "speed_km_per_s": 6.6, "lifetime_ps": 2.0, "percent_of_heat": 1.7}, {"branch": 2, "at": "q = (0, 0, 1/7)", "equivalent_wavevectors": 2, "frequency_cm-1": 29, "speed_km_per_s": 3.9, "lifetime_ps": 5.7, "percent_of_heat": 1.7}, {"branch": 3, "at": "q = (1/7, 0, 0)", "equivalent_wavevectors": 2, "frequency_cm-1": 40, "speed_km_per_s": 5.0, "lifetime_ps": 3.2, "percent_of_heat": 1.6}, {"branch": 3, "at": "q = (0, 1/7, 1/7)", "equivalent_wavevectors": 2, "frequency_cm-1": 65, "speed_km_per_s": 6.0, "lifetime_ps": 2.2, "percent_of_heat": 1.4}], "heat_capacity_weighted_anharmonic_linewidth_percent_of_frequency": 6.2, "cubic_forces_at_classical_thermal_displacements_percent_of_harmonic": 19, "four_phonon_percent_of_heat_carrying_phonons_scattering": 22, "tunnelling_percent_of_conductivity": 46}, "structure": {"cell": {"a": 6.633, "b": 6.605, "c": 6.549, "alpha": 83.14, "beta": 87.26, "gamma": 66.01}, "sites": [["Ca", "2i", 0.1869, 0.264, 0.371], ["Mn", "2i", 0.2329, 0.8952, 0.8499], ["P", "2i", 0.26, 0.7645, 0.3545], ["P", "2i", 0.3181, 0.3642, 0.8678], ["O", "2i", 0.1388, 0.945, 0.1788], ["O", "2i", 0.1427, 0.6184, 0.4337], ["O", "2i", 0.1439, 0.6007, 0.8678], ["O", "2i", 0.2583, 0.2099, 0.7543], ["O", "2i", 0.3109, 0.8816, 0.5201], ["O", "2i", 0.4141, 0.2575, 0.081], ["O", "2i", 0.4836, 0.5983, 0.263]], "relaxed_in": "r²SCAN+U (U = 1.7 eV on Mn)", "starting_structure": "a calculated one from the Materials Project"}, "ground_state": {"method": "r²SCAN+U", "program": "dft", "energy_above_hull_meV_per_atom": 0, "magnetic_order": "antiferromagnetic"}, "notes_on_the_results": {"notes": ["The direction of the lowest principal value lies 30° from a.", "The conductivity would be 18% higher without four-phonon scattering, and unchanged in the relaxation-time approximation.", "Our own correction for the longest sound waves, which phono3py's mesh samples poorly, gives 7% of the conductivity.", "The grains' walls are taken to scatter every phonon. The conductivity in grains includes 0.71 W/(m K) of tunnelling, which was calculated again with the walls' scattering added to the modes' widths. The values by axis within one grain include tunnelling.", "Tunnelling isn't calculated again for the mean values without four-phonon scattering and with one isotope of each element, but is held at 0.71 W/(m K).", "By the fitted force constants, the lowest optical mode at Γ is 86 cm⁻¹, with 47% of its kinetic energy on O (17% on O5 and 10% on O2), 34% on Ca and 13% on P; and the lowest mode of the waves that double the cell, at q = (1/2, 1/2, 0), is 53 cm⁻¹, with 42% of its kinetic energy on O (17% on O5), 23% on Ca, 17% on Mn and 17% on P (13% on P1). A mode can be low because its atoms are heavy, so these shares needn't show which atom is held most loosely.", "At 600 K its phonons are strongly damped. Heat then also shifts their frequencies, which is left out, and can change the value by a third or more.", "A separate calculation of its harmonic spectrum, by frozen waves, found no imaginary mode at its own wavevectors.", "The remaining notes are on the crystal's structure and ground state.", "The crystal's relaxation moved far from the starting structure."]}, "run_times": {"this_property": ["Drawing of randomly displaced supercells: 8 s on 4 vCPUs (AMD EPYC).", "r²SCAN+U single point, 74 runs (spin-polarised): from 11 s (132 atoms, 1 k-point) to 98 s (220 atoms, 2 k-points) on 16 vCPUs, summing to 58 min.", "PBEsol+U single point, 2 runs (44 atoms, spin-polarised): 8 s (18 k-points) and 21 s (90 k-points) on 16 vCPUs (AMD EPYC).", "PBEsol+U relaxation (44 atoms, 18 k-points, spin-polarised, 8 steps): 29 s on 16 vCPUs (Intel Xeon).", "PBEsol+U single point with band energies, 3 runs (44 atoms, 90 k-points, spin-polarised): from 30 s (bands at 15 k-points) to 50 s (bands at 53 k-points) on 16 vCPUs (AMD EPYC), summing to 2.1 min.", "PBEsol+U DFPT permittivity and Born charges with their ground state (44 atoms, 18 k-points, further k-points of its own for the field's response, spin-polarised): 1.9 min on 16 vCPUs (Intel Xeon).", "phono3py and FourPhonon, phonon Boltzmann transport with three-phonon scattering and randomly sampled four-phonon processes, after a fit of force constants to given forces (22 atoms, 343 three-phonon q-points): 23 min on 16 vCPUs (AMD EPYC).", "Together these used 23 vCPU-hours."]}}